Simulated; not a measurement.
{"formula": "TiNb3N4", "space_group": "Pm-3m", "property": "plasma frequency and Fermi velocity", "method": {"name": "r²SCAN", "program": "The DFT code and BoltzTraP2 26.3.1", "known_error": "In our tests on 28 metals, its plasma frequencies missed the measured ones by 13% in the median and were mostly too high, most of all in the magnets Fe and FeSn, at 1.7 and 2.6 times the measured."}, "notes": ["BoltzTraP2 interpolated the bands from 110 irreducible k-points. The sums over the Fermi surface are at 300 K, without spin–orbit coupling. The plasma frequency is Drude's, unscreened. All electrons are taken to have one mean free path λ, which isn't calculated. Correlations that make electrons heavier are left out."], "values": {"plasma_frequency_eV": 9.68, "rms_fermi_velocity_1e5_m_per_s": 9.11, "resistivity_times_mean_free_path_1e-16_ohm_m2": 4.89}, "structure": {"cell": {"a": 4.373}, "sites": [["Ti", "1a", 0, 0, 0], ["Nb", "3c", 0, 0.5, 0.5], ["N", "1b", 0.5, 0.5, 0.5], ["N", "3d", 0.5, 0, 0]], "relaxed_in": "r²SCAN", "starting_structure": "an ordered model of a disordered alloy, made by putting other elements into a structure from the Materials Project or the Crystallography Open Database and relaxing it with the learned potential PET-OMat"}, "ground_state": {"method": "r²SCAN", "program": "dft", "energy_above_hull_meV_per_atom": 178, "magnetic_order": "none"}, "run_times": {"this_property": ["r²SCAN single point with band energies, 3 runs (8 atoms, 9×9×9 k-mesh): from 7 s (bands at 44 k-points) to 15 s (bands at 320 k-points) on 4 vCPUs (AMD EPYC), summing to 31 s.", "BoltzTraP2, band interpolation and Boltzmann transport, 2 runs (8 atoms, 8 bands): 11 s (44 irreducible k-points) and 14 s (110 irreducible k-points) on 4 vCPUs (AMD EPYC).", "Together these used 3.7 vCPU-minutes."]}}